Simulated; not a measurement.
{"formula": "Hf3CN2", "space_group": "P-3m1", "property": "relaxed structure and formation energy", "method": {"name": "r²SCAN", "program": "dft", "known_error": "On compounds other than oxides and halides in our tests, it missed measured formation enthalpies by 0.06 eV per atom and volumes by 1.6% on average. Its competing phases and elements may have used one too. Put on one zero, their energies agreed within 0.13 meV per atom in nine of ten, but about one magnetic run in fifty ended in another state."}, "notes": ["A learned potential took the relaxation's first steps, and DFT finished it. No distortion of lower symmetry was looked for, except any that an order of spins or orbitals brings, so the crystal may be unstable against one.", "The values with spin–orbit coupling rest on a further run, with no atom moved. All the others leave it out.", "The hull is built from a list of measured and predicted phases of these elements, in the same method. Most of those were relaxed by a learned potential and then loosely by DFT, which in a few left the potential's cell as it was.", "In our tests the cohesive energies of 22 transition metals missed by 0.4 eV per atom on average, and a compound carries its elements' errors in proportion.", "The states at the Fermi level are averaged over about 0.1 eV.", "A label such as Hf1 counts that element's sites, in the structure's order.", "The formation energy is relative to hcp Hf, graphite and N₂ molecules."], "values": {"formation_energy_eV_per_atom": -1.667, "energy_above_hull_meV_per_atom": 18, "cohesive_energy_eV_per_atom": 7.71, "band_gap_eV": 0.0, "states_at_fermi_level_per_eV_per_atom": 0.26, "unenhanced_sommerfeld_coefficient_mJ_per_K2_per_mol_of_atoms": 0.61, "density_g_per_cm3": 13.37, "volume_Å3_per_atom": 11.91, "magnetic_order": "none", "formation_energy_with_spin_orbit_eV_per_atom": -1.662, "band_gap_with_spin_orbit_eV": 0.0, "states_at_fermi_level_with_spin_orbit_per_eV_per_atom": 0.27, "dimensions_of_bonding": 3, "is_polar": false, "nearest_neighbours_Å": {"Hf–N": 2.26, "Hf–C": 2.27}, "neighbours": {"Hf1": "6 N at 2.26 Å and 12 Hf (6 at 3.23 and 6 at 3.25 Å) [HfN₆ octahedron]", "Hf2": "3 C at 2.27 Å, 3 N at 2.33 Å and 12 Hf (3 at 3.19, 6 at 3.23 and 3 at 3.25 Å) [HfC₃N₃ octahedron]", "C": "6 Hf at 2.27 Å", "N": "6 Hf (3 at 2.26 and 3 at 2.33 Å)"}, "lowest_mixture_of_other_formulas": [{"formula": "Hf2CN", "space_group": "I4_1/amd", "share_of_atoms": 0.667, "formation_energy_eV_per_atom": -1.568, "structure_is_from": "our own calculations"}, {"formula": "HfN", "space_group": "P6_3/mmc", "share_of_atoms": 0.333, "formation_energy_eV_per_atom": -1.918, "structure_is_from": "OQMD"}], "energy_above_that_mixture_meV_per_atom": 18}, "structure": {"cell": {"a": 3.231, "c": 7.907}, "sites": [["Hf", "1a", 0, 0, 0], ["Hf", "2d", "1/3", "2/3", 0.3366], ["C", "1b", 0, 0, 0.5], ["N", "2d", "1/3", "2/3", 0.8393]], "relaxed_in": "r²SCAN", "before_relaxation": {"source": "a calculated one from the Open Quantum Materials Database", "space_group": "P-3m1", "cell": {"a": 3.228, "c": 7.895}, "sites": [["Hf", "1a", 0, 0, 0], ["Hf", "2d", "1/3", "2/3", 0.336], ["C", "1b", 0, 0, 0.5], ["N", "2d", "1/3", "2/3", 0.8387]]}}, "notes_on_the_results": {"notes": ["Another structure of this formula, one from Alexandria in space group Immm, lies 16 meV per atom below the crystal. That structure has a formation energy of −1.683 eV per atom and 11.9 Å³ per atom, and is listed with 6 atoms in its primitive cell. On its own mesh of k-points, that structure's gap is zero in r²SCAN.", "The HfN in the mixture lies 39 meV per atom below a measured form, which is in space group Fm-3m (COD 1539063).", "No lower state came from starting with parallel spins."]}, "run_times": {"relaxation_and_ground_state": ["The learned potential PET-MAD, first guess at the structure, which DFT may not use (6 atoms): 10 s on 4 vCPUs (AMD EPYC).", "r²SCAN single point, 5 runs (6 atoms): from 10 s (144 k-points, spin-polarised) to 15 s (605 k-points, spin-polarised, light settings) on 4 vCPUs (AMD EPYC), summing to 60 s.", "r²SCAN relaxation (6 atoms, 576 k-points, 5 steps): 16 s on 4 vCPUs (AMD EPYC).", "r²SCAN relaxation (6 atoms, 1,125 k-points, 4 steps): 9 s on 16 vCPUs (AMD EPYC).", "r²SCAN single point with band energies (6 atoms, 576 k-points, bands at 323 k-points): 21 s on 4 vCPUs (AMD EPYC).", "r²SCAN single point with density of states (6 atoms, 243 k-points, 1,944-point k-mesh for the density of states): 11 s on 4 vCPUs (AMD EPYC).", "r²SCAN+SOC single point with density of states (6 atoms, 243 k-points, 1,944-point k-mesh for the density of states): 11 s on 16 vCPUs (AMD EPYC).", "Together these used 13 vCPU-minutes."]}}